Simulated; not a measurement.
{"formula": "HfO2", "space_group": "P2_1/c", "property": "point defect", "of": {"defect": "Ni on Hf's site"}, "method": {"name": "DD-RSH-CAM supercell at one k-point, with the atoms relaxed from where r²SCAN left them after a search in PBEsol, and corrected for its size, with r²SCAN's changes of energy in a larger supercell of 144 atoms", "program": "VASP 6.6.1, with our DFT code for the band gap and the permittivities, and pydefect 0.10.1 for the correction", "known_error": "Only four levels of V to Ni in semiconductors were checked, which were 0.5 eV from measured ones on average and up to 1.2; those tests had no larger supercell and no relaxation in the hybrid. This method failed a later check on 3d metals on a host atom's site, though it would have passed without the cases in Ge. It missed 4 of 13 measured levels, and we allowed at most a fifth. With each missed one put at a band edge, it was off by 27% of the gap on average, and a guess of mid-gap by 28%. That leaves out 32 more, which it hadn't settled or hadn't been run for. Of the 8 in hosts other than Ge it missed 1, and was off by 19%, against that guess's 23%."}, "notes": ["Charges from +2 to −4 were calculated, in a supercell of 72 atoms whose images lie 9.5 Å apart. There, at one mean-value k-point, away from Γ, VASP relaxed 86 defect structures with PBEsol, and then, with r²SCAN, the best at each charge that the defect held. A relaxation stops, often at its first step in the second functional, once it is predicted to gain under 4 meV more in the first or 8 meV in the second, and that gain is counted. One that runs out of steps may have up to 50 meV left. The size correction (after Kumagai and Oba) uses a static permittivity of 15 to 20 by axis.", "The remaining notes are on the crystal's structure and ground state.", "The gap in r²SCAN is typically 20 to 30% too narrow, by our tests."], "caution": "Some of these results are doubtful; see the notes after them.", "values": {"stable_charges": null, "transition_levels": null}, "structure": {"cell": {"a": 5.115, "b": 5.181, "c": 5.296, "beta": 99.48}, "sites": [["Hf", "4e", 0.2238, 0.0419, 0.2918], ["O", "4e", 0.0519, 0.7424, 0.5216], ["O", "4e", 0.4302, 0.1667, 0.6556]], "relaxed_in": "r²SCAN", "starting_structure": "a measured one from the Crystallography Open Database"}, "ground_state": {"method": "r²SCAN", "program": "our DFT code", "energy_above_hull_meV_per_atom": 0, "magnetic_order": "none"}, "notes_on_the_results": {"notes": ["VASP then relaxed the perfect cell and eight of the defect's structures in DD-RSH-CAM, on the same lattice. The perfect cell's atoms moved by up to 0.05 Å, which gained 0.11 eV, and the defect's structures were given the same moves beforehand. The valence-band top is the perfect cell's highest level, moved by r²SCAN's step from its k-point to the true top. The gap of 6.87 eV is DD-RSH-CAM's by our DFT code on r²SCAN's structure, plus the 0.10 eV by which relaxing widened it at the cell's k-point. These values leave out spin–orbit coupling, which hardly changes the ground state's gap. DD-RSH-CAM's share of exact exchange falls from 100% at short range to 22% at long range, which is the inverse of the crystal's electronic permittivity, and is half way between at 0.3 Å. Where a band edge is made of d levels whose shell isn't full, DD-RSH-CAM's gap can be far too wide: by 1 to 3 eV in the monoxides from MnO to NiO (Liu et al., 2020, J. Phys.: Condens. Matter 32, 015502). In our tests it is 0.7 eV too wide in TiO₂, whose shell is empty, and in LiCoO₂, whose cobalt has no moment, it is 6.5 eV where HSE06 gives 4.2.", "With r²SCAN, VASP also relaxed the states that are stable or nearly so in a larger supercell, of 144 atoms whose images lie 12.4 Å apart, and corrected them likewise. That changed their energies by +0.10 eV at +2, +0.11 eV at +1, +0.02 eV at 0, +0.05 eV at −1, +0.04 eV at −2, +0.06 eV at −3 and +0.08 eV at −4. DD-RSH-CAM wasn't run in that cell, and its energies at those charges are given the same changes.", "Its levels in DD-RSH-CAM aren't settled, since not every run finished soundly.", "Counting from the valence-band top, the study from r²SCAN's energies, in HSE06's gap of 5.7 eV, has (+2/0) at 0.70 eV; (0/−1) at 1.40 eV; (−1/−2) at 1.81 eV; (−2/−4) at 5.35 eV. That puts (+2/0) 4.99 eV, (0/−1) 4.28 eV, (−1/−2) 3.88 eV and (−2/−4) 0.33 eV below HSE06's conduction-band bottom.", "These further numbers aren't settled. By DD-RSH-CAM's own states, at +2, +1, 0, −2, −3 and −4, (+1/−2) lies 1.73 eV above the valence-band top, and (−3/−4) lies 0.96 eV inside the conduction band.", "This defect has no settled list of stable charges in HSE06 or DD-RSH-CAM, so the functionals aren't compared on those, or on whether it has donor or acceptor levels. The one level that can be compared is (−1/−2): r²SCAN and HSE06 put it 32% and 23% of the way up their gaps, and differ by 9% of the gap. Levels that aren't settled in HSE06 or DD-RSH-CAM are left out of this comparison, and the functionals may differ more on those. These results aren't independent: each hybrid starts from r²SCAN's structures and spins and tries no other charge, and r²SCAN takes HSE06's band edges.", "Across a series of dopants on Hf's site in this crystal, r²SCAN and HSE06 agree on the trend of the levels that both give as values. Among 7 dopants, 18 pairs of those levels have the same charges and lie at least 5% of the gap apart in some functional, and both put 18 of these pairs in the same order. That leaves out any level that one of them doesn't settle, on which they may agree less. On whether a dopant can turn positive, negative, both or neither anywhere in the gap, they agree for 7 of the 7 whose stable charges both give. DD-RSH-CAM has too few of those levels to be compared."]}, "run_times": {"this_property": ["Our DFT code, r²SCAN DFPT permittivity and Born charges with their ground state (12 atoms, 72 k-points, further k-points of its own for the field's response): 16 s on 4 vCPUs (AMD EPYC 9R45).", "Our DFT code, RPA@r²SCAN dielectric matrix at one q-point with its ground state (12 atoms, 4 k-points, 1,243 empty bands, 150 eV screening cutoff): 13 s on 16 vCPUs (AMD EPYC).", "Our DFT code, DD-RSH-CAM single point (12 atoms, 40 k-points): 39 s on 16 vCPUs (AMD EPYC).", "Our DFT code, DD-RSH-CAM's screened stand-in single point with band energies (12 atoms, 40 k-points, bands at 5 k-points): 72 s on 16 vCPUs (AMD EPYC).", "Our DFT code, r²SCAN single point (12 atoms, 72 k-points): 15 s on 4 vCPUs (Intel Xeon).", "Our DFT code, HSE06 single point with band energies (12 atoms, 40 k-points, bands at 5 k-points): 63 s on 16 vCPUs (Intel Xeon).", "Our DFT code, r²SCAN single point with band energies (12 atoms, 126 k-points, bands at 4 k-points): 15 s on 4 vCPUs (Intel Xeon).", "Our DFT code, r²SCAN DFPT Γ-point phonons, permittivity and Born charges with their ground state (12 atoms, 72 k-points, further k-points of its own for the field's response): 29 s on 16 vCPUs (Intel Xeon).", "pydefect, finite-size charge corrections, 97 runs: 2 to 7 s each on 4 vCPUs, summing to 3.8 min.", "Its runs, timed or not, include those on the perfect crystal, and the semilocal search for the defect's structures."]}}